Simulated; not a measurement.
{"formula": "PTeS3", "space_group": "P2_1/c", "property": "orbital make-up of the electronic states", "method": {"name": "r²SCAN+rVV10, with Löwdin's projections of the states", "program": "our DFT code", "known_error": "In our tests on 61 crystals, our DFT code and VASP agreed within 0.05 eV on a centre and 1 point on a share nine times in ten, but another choice of orbitals often changes a share by 10 to 60% of itself, and typically moves a centre by 0.1 eV, or by 0.3 for an early metal's d and 0.7 for a metal's p."}, "notes": ["Our DFT code projects the states on free atoms' orbitals, made orthogonal by Löwdin's method, and our own script averages over energy, so counts and shares are approximate.", "A shell's centre is the mean energy of the middle 80% of its filled states, over all its element's atoms, and its marks are the means around their 10% and 90% points. Its count includes its share of the bonds, so a formally empty shell has one too.", "Energies are from the valence-band top, and states are counted down to −17 eV. A shell may have gaps between its marks, so its centre is a mean and needn't be a level. Weight in a distant band can pull a mark far out, and the centre too.", "The shares of the highest filled and the lowest empty state are means over any states that are degenerate with them. Those within 0.3 eV can differ, since a flatter band nearby can outweigh that state.", "The rest of the states lies in shells that aren't named, such as most elements' outer s, or in no orbital, as between the atoms.", "These states are calculated without spin–orbit coupling, which would split Te 5p.", "The remaining notes are on the crystal's structure and ground state.", "Without spin–orbit coupling, a narrow gap in r²SCAN+rVV10 of a compound of Sb, Te, Hg or Tl can be too wide as well as too narrow."], "caution": "The crystal's structure or ground state is in some doubt; see the notes after the results.", "values": {"filled_shells": {"P 3p": {"electrons_per_atom": 2.9, "centre_eV": null, "lower_mark_eV": null, "upper_mark_eV": -3.3}, "Te 5s": {"electrons_per_atom": 1.9, "centre_eV": -10.82, "lower_mark_eV": -14.4, "upper_mark_eV": -5.0}, "Te 5p": {"electrons_per_atom": 3.6, "centre_eV": -2.91, "lower_mark_eV": -7.8, "upper_mark_eV": -0.2}, "S 3p": {"electrons_per_atom": 4.4, "centre_eV": -3.39, "lower_mark_eV": -7.2, "upper_mark_eV": -1.3}}, "shares_within_0.3_eV_of_the_valence_band_top_percent": {"Te 5p": 63, "S 3p": 31, "P 3p": 2, "the rest": 4}, "shares_within_0.3_eV_of_the_conduction_band_bottom_percent": {"Te 5p": 48, "S 3p": 32, "P 3p": 6, "Te 5s": 2, "the rest": 12}, "shares_of_the_highest_filled_state_percent": {"Te 5p": 70, "S 3p": 26, "P 3p": 3, "the rest": 2}, "shares_of_the_lowest_empty_state_percent": {"Te 5p": 52, "S 3p": 34, "P 3p": 2, "Te 5s": 2, "the rest": 10}}, "structure": {"cell": {"a": 6.258, "b": 9.948, "c": 10.019, "beta": 121.78}, "sites": [["P", "4e", 0.0583, 0.0852, 0.4537], ["Te", "4e", 0.2136, 0.1394, 0.178], ["S", "4e", 0.0749, 0.512, 0.2726], ["S", "4e", 0.1466, 0.7513, 0.053], ["S", "4e", 0.4213, 0.1214, 0.5919]], "relaxed_in": "r²SCAN+rVV10", "starting_structure": "a calculated one from the Alexandria database"}, "ground_state": {"method": "r²SCAN+rVV10", "program": "our DFT code", "energy_above_hull_meV_per_atom": 65, "magnetic_order": "none"}, "notes_on_the_results": {"notes": ["Part of P 3p lies far down, among the s bands, which pull its lower mark down to −14.3 eV, and can pull its centre too, which comes out at −7.85 eV, so neither is given as a value.", "The remaining notes are on the crystal's structure and ground state.", "The crystal's relaxation moved far from the starting structure."]}, "run_times": {"this_property": ["Our DFT code, r²SCAN+rVV10 single point with density of states (20 atoms, 36 k-points, 378-point k-mesh for the density of states): 33 s on 16 vCPUs (AMD EPYC)."]}}